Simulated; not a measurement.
{"formula": "Ca3Fe2O5Br2", "space_group": "I4/mmm", "property": "Bader charges", "method": {"name": "r²SCAN+U+rVV10 (U = 2.5 eV on Fe), with Bader's analysis of the density", "program": "our DFT code", "known_error": "In our tests on over 100 crystals, our DFT code's and VASP's mean charges of an element differed by 0.01 e in the median, and by about 0.3 e at most, in perchlorates, where our DFT code's match a calculation with all the electrons."}, "notes": ["Sites are numbered by element in the order of the structure's list, and are given only where an element's atoms differ by 0.05 e or more.", "A Bader charge is not an oxidation state: in a salt it's usually smaller, and in an alloy it also counts how the atoms share the space.", "Our own script averages the atoms' charges, and gives any maximum of the density on a bond between two like atoms of a non-metal or metalloid to those atoms.", "The remaining notes are on the crystal's structure and ground state.", "In our tests on oxides, the gap in r²SCAN with a U missed measured ones by 0.5 eV on average, and was about as often too wide as too narrow.", "r²SCAN+U+rVV10 can choose the wrong magnetic order, or give one to a crystal that really has none."], "values": {"mean_charges_e": {"Ca": 1.6, "Fe": 1.83, "O": -1.38, "Br": -0.78}, "charges_of_unlike_sites_e": {"Ca1": 1.65, "Ca2": 1.57}, "mean_basin_volumes_Å3": {"Ca": 12.6, "Fe": 7.6, "O": 13.1, "Br": 34.1}}, "structure": {"cell": {"a": 3.867, "c": 24.987}, "sites": [["Ca", "2a", 0, 0, 0], ["Ca", "4e", 0, 0, 0.1412], ["Fe", "4e", 0, 0, 0.4248], ["O", "2b", 0, 0, 0.5], ["O", "8g", 0, 0.5, 0.0849], ["Br", "4e", 0, 0, 0.3037]], "relaxed_in": "r²SCAN+U+rVV10 (U = 2.5 eV on Fe)", "starting_structure": "a calculated one from the Materials Project"}, "ground_state": {"method": "r²SCAN+U+rVV10", "program": "our DFT code", "energy_above_hull_meV_per_atom": 8, "magnetic_order": "antiferromagnetic"}, "run_times": {"this_property": ["Our DFT code, r²SCAN+U+rVV10 single point with Bader charges (24 atoms, 100 k-points, spin-polarised): 57 s on 16 vCPUs (Intel Xeon)."]}}